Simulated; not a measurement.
{"formula": "TiS2", "space_group": "R-3m", "property": "point defect", "of": {"defect": "Ta on Ti's site"}, "method": {"name": "HSE06 supercell at one k-point, with the atoms held where r²SCAN+rVV10 left them after a search in PBEsol, and corrected for its size", "program": "VASP 6.6.1, with our DFT code for the band gap and the permittivities, our DFT code for the step to the valence-band top, and pydefect 0.10.1 for the correction", "known_error": "Twenty donors' levels were 0.13 eV from measured ones on average, but the eight deeper than 0.1 eV were 0.3 off and the worst 1.2. Any check of this hybrid's levels against measurement, here or in the notes, used r²SCAN's step from the supercell's highest filled level to the valence-band top. None was repeated with the hybrid's own step, which is used here. That step is calculated in our DFT code, and is taken to be the same in VASP."}, "notes": ["Charges from +1 to −1 were calculated, in a supercell of 48 atoms whose images lie 10.1 Å apart. There, at one mean-value k-point, away from Γ, VASP relaxed seven defect structures with PBEsol, and then, with r²SCAN+rVV10, the best at each charge that the defect held. A relaxation stops, often at its first step in the second functional, once it is predicted to gain under 4 meV more in the first or 8 meV in the second, and that gain is counted. One that runs out of steps may have up to 50 meV left. The size correction (after Kumagai and Oba) uses a static permittivity of 6 to 130 by axis.", "Only the nearest neighbours are listed, so longer bonds may be left out."], "caution": "Some of these results are doubtful; see the notes after them.", "values": {"host_band_gap_eV": 0.66, "stable_charges": [1, 0], "further_charges_may_be_stable": true, "transition_levels": [{"charges": "+1/0", "above_valence_band_eV": null, "below_conduction_band_eV": null}]}, "structure": {"cell": {"a": 3.41, "c": 18.91}, "sites": [["Ti", "3a", 0, 0, 0], ["S", "6c", 0, 0, 0.4076]], "relaxed_in": "r²SCAN+rVV10", "starting_structure": "a calculated one from the Materials Project"}, "ground_state": {"method": "r²SCAN+rVV10", "program": "our DFT code", "energy_above_hull_meV_per_atom": 27, "magnetic_order": "none"}, "notes_on_the_results": {"notes": ["VASP then ran HSE06 on two of the defect's structures and on the perfect cell, with the atoms held. Those are the states that were stable in r²SCAN or might become so, and the hybrid hasn't tested any other charge. The valence-band top is the perfect cell's highest level, moved by HSE06's own step from its k-point to the true top, and the gap of 0.7 eV is HSE06's by our DFT code. The step from the perfect cell's highest filled level to the valence-band top is 0.60 eV, by two HSE06 runs in our DFT code on r²SCAN+rVV10's structures: the perfect supercell at its one k-point, and the crystal's own cell on a k-mesh. Having only one k-point shifts that level, usually downwards through the exact exchange, and counting the step from it cancels that error.", "A carrier is widely spread in the hybrid. In so small a cell its exchange with itself and the size correction then make its level too deep, so that isn't settled.", "As the Fermi level rises through the gap, the defect's charge goes from +1 to 0. (+1/0) isn't settled, and came out 0.52 eV above the valence-band top and 0.13 eV below the conduction-band bottom. No negative state was found to be stable in the gap.", "Counting from the valence-band top, the study from r²SCAN+rVV10's energies, in the same gap, has (+1/0) shallow, under 0.01 eV from the conduction-band bottom by a hydrogen-like model.", "At a charge of +1, it has 6 S at 2.44 Å, where Ti had 6 S at 2.42 Å. At a charge of 0, with one unpaired electron and 53% of the atoms' spin on three Ti and one Ta, it has 6 S at 2.44 Å, where Ti had 6 S at 2.42 Å.", "At a charge of 0 a carrier has a wide orbital, which in so small a cell gains up to 0.13 eV too much by exchange with itself, so it may be bound that much less.", "Where Ta has a partly filled d or f shell, its levels are less sure, since its structures and spins are r²SCAN's, and a hybrid too can misplace such a shell. At a charge of −1 the extra electrons spread widely from each of the search's usual starting structures that settled in PBEsol, whose conduction band lies too low. So three distorted starting structures were relaxed again at a k-point where that band lies 0.18 eV higher. None gave a settled structure with those electrons localised in the gap. A DX centre isn't ruled out.", "The remaining notes are on the crystal's structure and ground state.", "The crystal's relaxation moved far from the starting structure.", "The crystal lies 27 meV per atom above another structure of this formula, one from the Materials Project in space group P-3m1.", "In r²SCAN+rVV10, a gap as narrow as this crystal's is often half the real one, or less."]}, "run_times": {"this_property": ["Our DFT code, r²SCAN single point, 2 runs (3 atoms): 5 s (196 k-points) and 6 s (722 k-points) on 4 vCPUs (AMD EPYC).", "Our DFT code, r²SCAN single point with band energies, 3 runs (3 atoms, 432 k-points): from 5 s (bands at 8 k-points) to 7 s (bands at 214 k-points) on 4 vCPUs (AMD EPYC), summing to 17 s.", "Our DFT code, HSE06 single point with band energies (3 atoms, 256 k-points, bands at 1 k-point): 15 s on 16 vCPUs (AMD EPYC).", "Our DFT code, HSE06 single point (3 atoms, 256 k-points): 9 s on 16 vCPUs (AMD EPYC).", "Our DFT code, r²SCAN DFPT Γ-point phonons, permittivity and Born charges with their ground state (3 atoms, 722 k-points, 3,136-point k-mesh for the density and further k-points of its own for the field's response): 26 s on 16 vCPUs (AMD EPYC).", "pydefect, finite-size charge corrections, 7 runs: 3 to 4 s each on 4 vCPUs (AMD EPYC), summing to 25 s.", "Our DFT code, HSE06 single point of the perfect supercell for the step to the valence-band top (48 atoms, 1 k-point): 24 s on 16 vCPUs (Intel Xeon).", "Our DFT code, HSE06 single point with band edges for the step to the valence-band top (3 atoms, 324 k-points): 13 s on 16 vCPUs (Intel Xeon).", "Its runs, timed or not, include those on the perfect crystal, and the semilocal search for the defect's structures."]}}